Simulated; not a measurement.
{"material": "amorphous SiO₂/largely crystalline HfO₂ with an oxide layer of 75% Li and 25% Ga", "family": "dipole layers between amorphous silica and largely crystalline hafnia", "design": {"dopant": "Li", "codopant": "Ga", "share": 25}, "added_cations_1e14_per_cm2": {"Ga": 1.81, "Li": 5.44}, "method": "Learned potentials made this structure. NEP89 quenched the two films, and PET-MAD relaxed them, and then, with every mass set to 25 u, melted the middle of the stack at 5000 K, held it at 3200 K for 4.5 ps, cooled it to 1400 K in 9 ps and then to 100 K, and relaxed it. r²SCAN at 500 eV (PAW, Γ point, dipole correction) then relaxed it for up to 12 steps, towards 0.12 eV/Å. Atoms tagged 0 stayed where the potentials put them, and those tagged 2 moved as one body. The undoped stacks' and crystalline oxides' values were calculated beforehand in the DFT code, with the same PAW files. A threshold shift is the vacuum step of a blank, which is the same stack with a layer of HfO₂, less this stack's.", "check_against_measurements": "This method missed its check: for six elements, differences between mean shifts were 0.32 V off, where 0.25 was allowed and predicting no change gives 0.44. That supports a large change's direction, and not its size. The other quantities are unchecked. No measured shift was compared for Ga. No measured shift was compared for Li.", "limits": "There is no silicon channel, gate metal or fixed charge, and the layer was put at the interface by hand. The potentials have no explicit long-range electrostatics. PET-MAD's energies favour large dipoles more than r²SCAN's do, so it probably exaggerates differences between layers. The slab's free faces can set its gap. The melt's height is fixed by an assumed volume for each oxide, which the added thickness mostly repeats.", "note": "This is one small glass. Its step scatters from glass to glass by 0.6 to 1.2 V, depending on the layer, so only the mean of many is a prediction. A state's shares are as the DFT code divides it among the atoms, and another division would give other shares.", "zero_of_the_shifts": "The blank only adds HfO₂ to HfO₂, which should shift nothing, yet its vacuum step lies 0.26 ± 0.05 V from that of the stack with no layer, for an unknown cause. So the zero of these shifts is unsure by about that much, and those from the blank were mostly more negative than the measured ones.", "threshold_shift_of_all_cells_V": {"mean": -0.715, "standard_error": 0.075, "cells": 126, "mean_from_the_stack_with_no_layer": -0.449}, "r2SCAN": {"vacuum_step_hafnia_less_silica_eV": -1.808, "slab_gap_eV": 3.532, "highest_filled_state_shares": {"Si": 0.04, "O": 0.94, "Hf": 0.0, "Li": 0.01, "Ga": 0.01}, "lowest_empty_state_shares": {"Si": 0.0, "O": 0.39, "Hf": 0.6, "Li": 0.0, "Ga": 0.0}, "threshold_shift_V": 0.192, "largest_force_left_eV_per_angstrom": 0.076, "dopants": {"Ga": {"effective_coordination_number": 4.08, "oxygen_bond_angstrom": 1.872, "share_of_its_oxygens_on_Si": 0.78, "share_of_its_oxygens_on_Hf": 0.22}, "Li": {"effective_coordination_number": 2.9, "oxygen_bond_angstrom": 1.951, "share_of_its_oxygens_on_Si": 0.71, "share_of_its_oxygens_on_Hf": 0.53}}, "Si_O_Si_bridges": 38, "oxygens_on_one_Si": 20, "O_O_bonds": 0}, "structure_from_the_learned_potentials": {"cell_angstrom": [10.5, 10.5, 28.0], "elements": "Si O Si O O O O O O Si O O O O Si Si O Si O Si O O O O Si O Si Si O O Si O O Si Si Si O O O Si O Si O O O Si Si Si Si O O O O O O O O O O O Si Si O O Si O O Si O O O O Hf O O O O O O O O O O O Hf Hf Hf O Hf O O O O O Hf Hf O O Hf O Hf O O O Hf O O O O Hf Hf O O Hf O O O O Hf Hf O O Hf Hf O O Hf O O Hf O O O Hf Hf O O O Hf O Hf O Hf O Li Li Ga Li Li O O O Ga O Li Li O O", "tags": "11101010110010101110000110000110000010011010110111100110111000100001110011112122211211121222111221212222121122212221211121121112211112211221222211111111111111", "positions_angstrom": [[2.715, 9.424, 13.883], [10.338, 1.171, 10.411], [1.121, 1.36, 14.791], [9.895, 1.526, 6.296], [2.588, 6.879, 17.378], [2.95, 8.216, 5.574], [1.433, 10.399, 14.021], [3.954, 6.67, 8.999], [0.797, 5.563, 13.693], [3.649, 2.766, 14.478], [7.539, 0.433, 5.528], [5.524, 9.154, 5.499], [9.135, 6.29, 12.172], [8.316, 4.594, 7.94], [4.552, 8.407, 11.867], [4.426, 3.384, 8.822], [3.559, 2.311, 12.896], [7.294, 4.173, 9.134], [2.044, 2.346, 10.626], [0.412, 2.685, 6.839], [1.203, 8.597, 7.486], [1.874, 0.763, 8.464], [1.94, 2.366, 6.423], [7.404, 5.334, 10.3], [10.444, 6.754, 13.005], [10.326, 4.081, 6.274], [7.068, 9.426, 5.97], [8.041, 10.284, 8.569], [0.317, 2.795, 8.468], [7.745, 10.453, 10.13], [3.195, 3.084, 11.494], [9.375, 7.399, 7.52], [2.1, 6.208, 7.069], [9.219, 7.242, 5.902], [4.06, 9.236, 6.229], [2.875, 1.327, 7.274], [5.012, 2.313, 15.197], [3.12, 4.274, 8.494], [8.546, 5.795, 5.577], [8.05, 0.824, 13.772], [3.992, 9.9, 14.782], [1.636, 7.568, 6.296], [4.974, 8.796, 10.33], [5.764, 4.244, 8.469], [7.492, 2.799, 9.907], [8.036, 5.086, 11.827], [8.265, 1.59, 6.405], [3.934, 8.28, 9.204], [1.311, 7.505, 10.391], [4.473, 3.15, 10.451], [5.961, 8.505, 12.676], [0.289, 7.352, 5.369], [3.415, 0.221, 6.23], [1.157, 7.339, 11.996], [2.476, 8.531, 9.908], [9.588, 9.929, 8.233], [6.653, 5.451, 12.667], [6.483, 0.915, 13.343], [2.585, 1.862, 15.376], [7.849, 1.303, 7.984], [10.303, 8.498, 8.283], [2.657, 5.803, 8.543], [1.527, 6.068, 9.668], [7.112, 9.356, 7.602], [8.732, 4.411, 6.396], [4.313, 8.902, 7.78], [8.168, 8.371, 5.368], [1.014, 1.748, 9.502], [3.422, 4.373, 14.621], [10.427, 8.105, 9.841], [4.19, 2.051, 7.92], [7.878, 3.098, 5.903], [5.991, 10.108, 18.3], [9.246, 9.788, 16.95], [2.628, 9.651, 17.144], [2.849, 4.589, 11.92], [0.732, 4.294, 22.631], [7.426, 7.074, 15.02], [4.234, 4.294, 22.631], [0.734, 9.543, 22.632], [9.486, 1.885, 20.622], [4.18, 0.583, 18.826], [7.623, 5.627, 18.949], [7.734, 9.542, 22.631], [8.822, 1.386, 16.788], [2.849, 5.955, 13.38], [9.17, 8.979, 18.739], [4.235, 9.543, 22.631], [4.029, 7.985, 16.07], [5.985, 9.86, 20.812], [5.982, 1.887, 20.622], [9.485, 9.86, 20.811], [0.868, 0.828, 18.94], [2.457, 7.93, 14.494], [2.568, 5.031, 18.351], [2.483, 8.392, 22.202], [4.231, 7.103, 22.569], [0.562, 8.51, 18.997], [9.485, 3.143, 22.204], [4.586, 6.733, 14.426], [4.234, 5.728, 21.101], [7.736, 4.293, 22.632], [7.736, 7.101, 22.572], [4.236, 1.853, 22.578], [2.457, 8.446, 18.71], [2.484, 4.612, 20.813], [4.581, 8.384, 18.649], [5.599, 9.274, 16.466], [9.485, 4.607, 20.809], [5.984, 3.142, 22.205], [9.485, 8.392, 22.203], [7.926, 0.242, 19.004], [0.734, 7.101, 22.576], [4.236, 0.481, 21.106], [2.478, 7.138, 20.618], [5.208, 6.445, 16.751], [0.735, 1.852, 22.577], [0.374, 1.234, 16.232], [5.733, 0.438, 15.142], [9.334, 5.249, 18.084], [2.486, 1.89, 20.623], [6.736, 0.972, 16.878], [8.835, 8.262, 15.506], [2.484, 3.144, 22.206], [9.354, 6.992, 17.136], [4.018, 6.881, 11.892], [2.403, 1.16, 17.797], [5.986, 4.61, 20.813], [5.985, 7.136, 20.62], [5.924, 6.809, 18.503], [7.246, 8.354, 18.483], [2.531, 3.207, 17.76], [4.32, 5.535, 19.07], [7.736, 0.478, 21.104], [0.734, 5.73, 21.102], [9.232, 3.272, 17.607], [0.576, 2.265, 13.642], [7.734, 1.851, 22.574], [0.736, 0.48, 21.105], [0.664, 5.337, 18.951], [7.736, 5.727, 21.102], [9.488, 7.135, 20.62], [5.984, 8.393, 22.201], [2.485, 9.864, 20.814], [5.01, 5.127, 15.443], [0.298, 0.97, 12.284], [8.57, 1.668, 10.806], [5.311, 5.522, 11.125], [10.337, 2.478, 19.081], [8.765, 3.69, 12.074], [7.911, 9.931, 14.673], [8.892, 0.751, 12.434], [6.282, 6.947, 13.658], [10.059, 7.918, 14.039], [10.277, 3.8, 13.224], [7.023, 9.827, 11.706], [3.349, 9.385, 12.384], [8.471, 1.899, 14.928]]}, "structure_after_r2SCAN": {"cell_angstrom": [10.5, 10.5, 28.0], "elements": "Si O Si O O O O O O Si O O O O Si Si O Si O Si O O O O Si O Si Si O O Si O O Si Si Si O O O Si O Si O O O Si Si Si Si O O O O O O O O O O O Si Si O O Si O O Si O O O O Hf O O O O O O O O O O O Hf Hf Hf O Hf O O O O O Hf Hf O O Hf O Hf O O O Hf O O O O Hf Hf O O Hf O O O O Hf Hf O O Hf Hf O O Hf O O Hf O O O Hf Hf O O O Hf O Hf O Hf O Li Li Ga Li Li O O O Ga O Li Li O O", "tags": "11101010110010101110000110000110000010011010110111100110111000100001110011112122211211121222111221212222121122212221211121121112211112211221222211111111111111", "positions_angstrom": [[2.753, 9.278, 13.932], [10.329, 1.163, 10.397], [1.176, 1.229, 14.804], [9.895, 1.526, 6.296], [2.638, 6.714, 17.429], [2.95, 8.216, 5.574], [1.478, 10.26, 14.065], [3.954, 6.67, 8.999], [0.861, 5.453, 13.704], [3.716, 2.607, 14.455], [7.539, 0.433, 5.528], [5.524, 9.154, 5.499], [9.196, 6.127, 12.199], [8.316, 4.594, 7.94], [4.566, 8.277, 11.879], [4.426, 3.384, 8.822], [3.61, 2.184, 12.866], [7.297, 4.146, 9.125], [2.054, 2.28, 10.63], [0.412, 2.685, 6.839], [1.203, 8.597, 7.486], [1.874, 0.763, 8.464], [1.94, 2.366, 6.423], [7.43, 5.279, 10.321], [10.497, 6.636, 13.015], [10.326, 4.081, 6.274], [7.068, 9.426, 5.97], [8.041, 10.284, 8.569], [0.317, 2.795, 8.468], [7.735, 10.455, 10.131], [3.216, 2.995, 11.492], [9.375, 7.399, 7.52], [2.1, 6.208, 7.069], [9.219, 7.242, 5.902], [4.06, 9.236, 6.229], [2.875, 1.327, 7.274], [5.079, 2.123, 15.156], [3.12, 4.274, 8.494], [8.546, 5.795, 5.577], [8.095, 0.681, 13.765], [4.035, 9.758, 14.815], [1.636, 7.568, 6.296], [4.97, 8.744, 10.356], [5.764, 4.244, 8.469], [7.474, 2.769, 9.895], [8.07, 4.965, 11.831], [8.265, 1.59, 6.405], [3.93, 8.276, 9.205], [1.302, 7.482, 10.394], [4.486, 3.122, 10.445], [5.978, 8.394, 12.683], [0.289, 7.352, 5.369], [3.415, 0.221, 6.23], [1.158, 7.273, 11.996], [2.475, 8.509, 9.924], [9.588, 9.929, 8.233], [6.703, 5.314, 12.697], [6.525, 0.708, 13.322], [2.643, 1.733, 15.373], [7.849, 1.303, 7.984], [10.303, 8.498, 8.283], [2.657, 5.803, 8.543], [1.523, 6.05, 9.666], [7.112, 9.356, 7.602], [8.732, 4.411, 6.396], [4.313, 8.902, 7.78], [8.168, 8.371, 5.368], [1.007, 1.736, 9.494], [3.517, 4.218, 14.605], [10.426, 8.096, 9.84], [4.19, 2.051, 7.92], [7.878, 3.098, 5.903], [6.013, 9.919, 18.326], [9.293, 9.607, 17.0], [2.634, 9.486, 17.171], [2.837, 4.478, 11.942], [0.757, 4.108, 22.671], [7.432, 6.99, 15.02], [4.259, 4.109, 22.671], [0.758, 9.358, 22.671], [9.51, 1.699, 20.662], [4.19, 0.384, 18.854], [7.664, 5.44, 18.991], [7.758, 9.357, 22.67], [8.849, 1.202, 16.76], [2.907, 5.812, 13.4], [9.192, 8.838, 18.8], [4.26, 9.357, 22.671], [4.063, 7.796, 16.117], [6.009, 9.675, 20.851], [6.007, 1.702, 20.662], [9.51, 9.674, 20.85], [0.893, 0.626, 18.967], [2.497, 7.784, 14.545], [2.598, 4.857, 18.391], [2.508, 8.207, 22.242], [4.255, 6.917, 22.609], [0.579, 8.292, 19.014], [9.51, 2.958, 22.244], [4.634, 6.589, 14.448], [4.259, 5.542, 21.141], [7.761, 4.108, 22.672], [7.761, 6.916, 22.612], [4.26, 1.668, 22.618], [2.477, 8.305, 18.749], [2.508, 4.426, 20.853], [4.618, 8.192, 18.658], [5.626, 9.096, 16.499], [9.51, 4.422, 20.849], [6.009, 2.957, 22.245], [9.51, 8.206, 22.242], [7.943, 0.058, 19.059], [0.759, 6.916, 22.615], [4.26, 0.295, 21.146], [2.503, 6.953, 20.658], [5.254, 6.254, 16.783], [0.76, 1.667, 22.617], [0.43, 1.086, 16.248], [5.794, 0.252, 15.15], [9.363, 5.035, 18.114], [2.511, 1.705, 20.663], [6.773, 0.774, 16.907], [8.884, 8.085, 15.545], [2.509, 2.959, 22.246], [9.381, 6.696, 17.071], [4.072, 6.74, 11.901], [2.41, 0.985, 17.807], [6.01, 4.425, 20.853], [6.01, 6.95, 20.659], [5.961, 6.618, 18.535], [7.296, 8.16, 18.495], [2.561, 3.037, 17.798], [4.353, 5.351, 19.111], [7.76, 0.292, 21.144], [0.758, 5.544, 21.142], [9.248, 3.053, 17.641], [0.624, 2.147, 13.666], [7.759, 1.666, 22.613], [0.76, 0.294, 21.145], [0.689, 5.15, 18.985], [7.761, 5.541, 21.142], [9.512, 6.95, 20.66], [6.009, 8.207, 22.241], [2.51, 9.678, 20.854], [5.11, 4.974, 15.432], [0.332, 0.899, 12.254], [8.576, 1.674, 10.838], [5.386, 5.4, 11.127], [10.323, 2.254, 19.097], [8.783, 3.544, 12.034], [8.001, 9.817, 14.714], [8.948, 0.68, 12.439], [6.311, 6.836, 13.646], [10.091, 7.777, 14.069], [10.341, 3.679, 13.166], [6.862, 9.868, 11.656], [3.36, 9.23, 12.425], [8.46, 1.778, 14.933]]}, "run_times": ["melt and quench of 2 cells with the learned potential PET-MAD, 64 runs (158 atoms): 2,067 to 6,569 s each on 4 vCPUs (AMD EPYC, Intel Xeon).", "r²SCAN relaxation, 126 runs (158 atoms): 96 to 869 s each on 16 vCPUs (AMD EPYC, Intel Xeon).", "HSE06 single point, 4 runs (158 atoms): 362 to 880 s each on 16 vCPUs (AMD EPYC, Intel Xeon)."]}